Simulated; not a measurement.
{"formula": "KOH", "space_group": "P2_1/c", "property": "relaxed structure and ground state", "method": {"name": "rVV10", "program": "VASP 6.6.1", "in_general": "The crystal is relaxed with density functional theory in VASP, a plane-wave PAW code, using rVV10, a nonlocal van der Waals functional, with spin. DFT starts from a learned potential's guess (PET-MAD or PET-OMat) where that lies near the starting structure, and from the starting structure too where the guess goes far. A few collinear magnetic orders are tried wherever a moment survives, and the relaxation keeps the starting symmetry unless such an order lowers it. All this is at 0 K, for perfectly ordered crystals, without zero-point energy, spin–orbit coupling or a Hubbard U. VASP gives the energies, forces and stresses, and our own optimiser moves the atoms and the cell, with the stress corrected for the finite cutoff.", "caveats": ["When hot, KOH is cubic, with its OH ions oriented at random. This is an ordered monoclinic form."]}, "structure": {"cell": {"a": 5.645, "b": 3.946, "c": 7.879, "beta": 110.91}, "sites": [["K", "4e", 0.217, 0.2485, 0.4303], ["O", "4e", 0.2879, 0.7294, 0.1999], ["H", "4e", 0.4321, 0.6125, 0.7332]], "relaxed_in": "rVV10", "starting_structure": "a measured one, of the deuterated compound, from the Crystallography Open Database", "before_relaxation": {"space_group": "P2_1/c", "cell": {"a": 5.903, "b": 3.942, "c": 7.922, "beta": 113.95}, "sites": [["K", "4e", 0.205, 0.243, 0.441], ["O", "4e", 0.266, 0.736, 0.211], ["H", "4e", 0.431, 0.639, 0.737]]}}, "values": {"volume_Å3_per_atom": 13.66, "density_g_per_cm3": 2.27, "formation_energy_eV_per_atom": -1.459, "band_gap_eV": 3.6, "least_direct_gap_eV": 3.62, "magnetic_order": "none"}, "measured": ["Measured at an unlisted temperature: a = 5.903 Å, b = 3.942 Å, c = 7.922 Å and β = 113.95° (Mach et al., Zeitschrift für anorganische und allgemeine Chemie 553, 187, 1987; COD 1538672). That crystal had deuterium in place of hydrogen. The relaxed volume is 2.7% smaller. In the measured cell, the relaxed fractional coordinates put every atom within 0.19 Å of its measured place."], "notes_on_the_results": {"notes": ["Relaxed KOH: space group P2_1/c, 12 atoms in the primitive cell, 13.66 Å³ per atom, 2.27 g/cm³", "Neighbours: K has 7 O (5 at 2.66 to 2.88 and 2 at 3.24 to 3.30 Å). O has 1 H at 0.98 Å and 7 K (5 at 2.66 to 2.88 and 2 at 3.24 to 3.30 Å). H has 1 O at 0.98 Å, and faces 1 O at 2.00 Å (O–H···O 177°). The shortest K–K distance is 3.57 Å.", "The strongest bonds, judged by their lengths, form a three-dimensional network, which would be layers without the K–O bonds of 3.24 Å or more.", "DFT ends in this structure both from the starting structure and from a learned potential's guess.", "Formation energy: −1.459 eV per atom, from bcc K (space group Im-3m), O₂ molecules and H₂ molecules.", "Magnetism: no moments survive from a start with parallel spins.", "Band gap (rVV10): 3.60 eV, indirect, from the zone-boundary point k = (0.5, 0, 0) to Γ. The least direct gap is 3.62 eV, at Γ. Here k is in the reciprocal axes of the conventional cell."]}, "run_times": {"this_calculation": ["VASP, rVV10 single point, 3 runs (12 atoms): from 37 s (36 k-points, spin-polarised, light settings) to 74 s (120 k-points) on 16 vCPUs, summing to 2.5 min.", "The learned potential PET-OMat, finite-difference Hessian to precondition DFT's relaxation, 3 runs (12 atoms): 9 to 10 s each on 4 vCPUs (Intel Xeon), summing to 29 s.", "VASP, rVV10 relaxation, 3 runs (12 atoms): from 91 s (36 k-points, 3 steps) to 2.9 min (24 k-points, 8 steps) on 16 vCPUs, summing to 6.5 min.", "VASP, rVV10 single point with band energies (12 atoms, 60 k-points, bands at 156 k-points): 1.9 min on 16 vCPUs (AMD EPYC).", "Together these used 2.9 vCPU-hours."]}}